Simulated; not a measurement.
{"formula": "Ba2SrIn2", "space_group": "P-3m1", "property": "Bader charges", "method": {"name": "r²SCAN, with Bader's analysis of the density", "program": "our DFT code", "known_error": "In our tests on over 100 crystals, our DFT code's and VASP's mean charges of an element differed by 0.01 e in the median, and by about 0.3 e at most, in perchlorates, where our DFT code's match a calculation with all the electrons."}, "notes": ["A Bader charge is not an oxidation state: in a salt it's usually smaller, and in an alloy it also counts how the atoms share the space.", "Our own script averages the atoms' charges, and gives any maximum of the density on a bond between two like atoms of a non-metal or metalloid to those atoms.", "Electrons between the atoms, as in an electride, count as an atom's unless the density has a maximum there."], "caution": "The crystal's structure or ground state is in some doubt; see the notes after the results.", "values": {"mean_charges_e": {"Ba": 1.02, "Sr": 1.19, "In": -1.61}, "mean_basin_volumes_Å3": {"Ba": 38.0, "Sr": 26.5, "In": 56.5}}, "structure": {"cell": {"a": 5.759, "c": 7.502}, "sites": [["Ba", "2d", "1/3", "2/3", 0.3382], ["Sr", "1a", 0, 0, 0], ["In", "2d", "1/3", "2/3", 0.8607]], "relaxed_in": "r²SCAN", "starting_structure": "a calculated one from the Alexandria database"}, "ground_state": {"method": "r²SCAN", "program": "our DFT code", "energy_above_hull_meV_per_atom": 54, "magnetic_order": "antiferromagnetic"}, "notes_on_the_results": {"notes": ["The remaining notes are on the crystal's structure and ground state.", "Another structure of this formula, one from Alexandria in space group C2/m, lies 33 meV per atom below the crystal.", "Only some starts reach its moments, and DFT often gives such a metal moments that the real one lacks, so this one's may not be real."]}, "run_times": {"this_property": ["Our DFT code, r²SCAN single point with Bader charges, 2 runs (5 atoms, 525 k-points, spin-polarised): 75 s to 3.5 min each on 4 vCPUs."]}}